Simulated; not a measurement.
{"formula": "Pb2ZrTiO6", "space_group": "P4mm", "property": "point defect", "of": {"defect": "Bi on Pb's site"}, "method": {"name": "r²SCAN supercell at one k-point, searched from several starting structures in PBEsol, corrected for its size, and set against HSE06's band edges", "program": "VASP 6.6.1, with our DFT code for the band edges and the permittivity, and pydefect 0.10.1 for the correction", "known_error": "Twenty donors' levels were 0.15 eV from measured ones on average, but the seven deeper than 0.1 eV were 0.4 off and the worst 1.4; formation energies were 0.5 eV off for Schottky and Frenkel pairs, nearly all in halides, and a like calculation of neutral oxygen vacancies was 0.8 eV off."}, "notes": ["Charges from +1 to −1 were calculated, in a supercell of 80 atoms whose images lie 11.3 Å apart. There, at one mean-value k-point, away from Γ, VASP relaxed eight defect structures with PBEsol, and then, with r²SCAN, the best at each charge that the defect held. A relaxation stops, often at its first step in the second functional, once it is predicted to gain under 4 meV more in the first or 8 meV in the second, and that gain is counted. One that runs out of steps may have up to 50 meV left. The size correction (after Kumagai and Oba) uses a static permittivity of 20 to 161 by axis.", "Spin–orbit coupling is left out, and could move a level in the 6p shell of Bi by half an eV or more, though hardly one in its 6s shell.", "Only the nearest neighbours are listed, so longer bonds may be left out. In such a compound of Pb and Ti, HSE06's gap may be too wide as well as too narrow, and the levels' depths err with it. The edges' error also passes into the formation energies of charged states, and of those with a shallow or localised carrier.", "The remaining notes are on the crystal's structure and ground state.", "The gap in r²SCAN is typically 20 to 30% too narrow, by our tests.", "With spin–orbit coupling a gap in r²SCAN is usually too narrow, so it needn't be nearer the real one than the gap without."], "caution": "Some of these results are doubtful; see the notes after them.", "values": {"host_band_gap_eV": 3.47, "stable_charges": [1], "further_charges_may_be_stable": true, "transition_levels": [], "formation_energy_with_fermi_level_at_valence_band_top_eV": {"+1": -1.73}, "formation_energy_with_fermi_level_in_mid_gap_eV": 0.0, "growth_for_these_energies": {"favours_the_defect": "most", "chemical_potentials_from_elements_at_0_K_eV": {"Bi": 0.0, "Pb": -0.34}, "in_equilibrium_with": ["the phases into which the crystal would decompose, in its place", "elemental Bi", "solid ZrO₂ from the Materials Project", "solid PbTiO₃ from the Materials Project", "solid Bi₁₂TiO₂₀ from the Materials Project"]}}, "structure": {"cell": {"a": 5.646, "c": 4.324}, "sites": [["Pb", "2c", 0.5, 0, 0], ["Zr", "1a", 0, 0, 0.4384], ["Ti", "1b", 0.5, 0.5, 0.4486], ["O", "1a", 0, 0, 0.8948], ["O", "1b", 0.5, 0.5, 0.8516], ["O", "4d", 0.2584, 0.2584, 0.3537]], "relaxed_in": "r²SCAN", "starting_structure": "a calculated one from the Materials Project"}, "ground_state": {"method": "r²SCAN", "program": "our DFT code", "energy_above_hull_meV_per_atom": 21, "magnetic_order": "none"}, "notes_on_the_results": {"notes": ["Aligned by the mean electrostatic potential, HSE06's valence-band top lies 0.41 eV below r²SCAN's, and its conduction-band bottom 0.27 eV above r²SCAN's, whose gap is 2.79 eV with the supercell's settings. These values leave out spin–orbit coupling, which narrows the ground state's gap by 0.18 eV. Unless it is said below, a deep level stays put while those edges move, so its depth changes by that edge's shift.", "It isn't known whether the defect can turn negative.", "At a charge of +1, it has 8 O at 2.29 to 2.90 Å, where Pb had 8 O at 2.52 to 2.90 Å. At a charge of 0 the defect has the localised electron. 84% of its orbital is on one Ti. The Ti's 6 bonds to O, of 1.75 to 2.55 Å, lengthen by between 0.04 and 0.14 Å.", "At a charge of −1 it or the atoms near it can rearrange, but the best such structure that was found misses being stable by 0.20 eV where it comes nearest: it has 4 O at 2.45 to 2.63 Å, where Pb had 8 O at 2.52 to 2.90 Å (of which 4 O are now 3.06 to 3.10 Å away), and lies 0.4 Å off the site.", "These energies put the crystal 21 meV per atom above its competing phases of other formulas, which is within the functional's error, so it is taken as level with them, which narrows the chemical potentials' range or fixes them.", "The following capture's numbers are only for information, and aren't settled, since the energy of one of its two charges isn't. At a charge of 0 the defect can capture a hole from the valence-band top, which frees 3.01 eV. The atoms then move, by 2.6 amu^½ Å in mass-weighted distance, and give 0.76 eV to phonons, so the emission peaks at 2.26 eV. Of that relaxation, 0.28 eV is the correction for the cell's size, mostly for the ions' polarisation beyond it. The motion and its forces are only those within the cell. By the forces that set off that motion, the phonons' mean energy is 74 meV, and so the Huang–Rhys factor is 10. That makes the band 0.56 eV wide at half its height in the cold, and 0.59 eV at 300 K. The two states' parabolas cross 1.7 eV up, which is the classical barrier to capture without light. Any error in HSE06's gap passes into these energies.", "An electron traps itself beside it by 0.46 eV, and in the perfect crystal by 0.32 eV, so the defect hardly binds it, and the energy and levels at a charge of 0 aren't counted.", "These numbers aren't settled, and are only for information. With the Fermi level at the valence-band top, the formation energy came out at 1.28 eV at a charge of 0 and 4.95 eV at −1. A localised carrier's energy is from an orbital of the distorted cell without it, and moves with its band edge from r²SCAN to HSE06. Counted from the valence-band top, the runs put the level (+1/0) at 3.01 eV.", "O₂ is taken as no richer than at 1000 K and 1 bar, and all else is at 0 K. With the Fermi level less than 1.73 eV above the valence-band top its energy is below zero, so it would form until it had pushed the Fermi level back."]}, "run_times": {"this_property": ["Our DFT code, r²SCAN single point (10 atoms, 72 k-points): 4 s on 4 vCPUs (AMD EPYC 9R45).", "Our DFT code, HSE06 single point with band energies (10 atoms, 64 k-points, bands at 2 k-points): 24 s on 16 vCPUs (Intel Xeon 6975P-C).", "Our DFT code, r²SCAN single point with band energies (10 atoms, 175 k-points, bands at 4 k-points): 6 s on 4 vCPUs (AMD EPYC).", "Our DFT code, r²SCAN DFPT Γ-point phonons, permittivity and Born charges with their ground state (10 atoms, 72 k-points, further k-points of its own for the field's response): 61 s on 4 vCPUs (Intel Xeon 6975P-C).", "Our DFT code, r²SCAN DFPT Γ-point phonons with their ground state (10 atoms, 250 k-points): 62 s on 4 vCPUs (Intel Xeon 6975P-C).", "pydefect, finite-size charge corrections, 15 runs: 2 to 4 s each on 4 vCPUs, summing to 45 s.", "Its runs, timed or not, include those on the perfect crystal, and any on an element, but not those behind its hull of competing phases."]}}